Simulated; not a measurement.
{"step": "CCH2CHCCCH2CHC* + O* → CCHCH2CCCHCHC* + OH*", "face": "Ir(111)", "about": "Part of a network of reactions for the thermal atomic layer deposition of Ir on itself. The slab was cut from the crystal at rev-vdW-DF2's lattice (a = 3.859 Å), and is 11.1 Å thick, with its lowest 67% of atoms held. In rev-vdW-DF2's tests of this slab with Cl, CO and an adatom, a finer k-mesh than the energies' moved an energy of adsorption by up to 0.02 eV (1.0%), a wider cell (where the site was the same) by 0.05 eV (2.3%), and more held layers by 0.06 eV (2.9%), where the percentages are of those energies' mean size.", "method": "Plane-wave PAW DFT in our DFT code. rev-vdW-DF2 made the structures and vibrations, from starts that learned potentials proposed, and r²SCAN+rVV10, optB88-vdW and RPBE are single points on those structures. optB88-vdW is close kin to rev-vdW-DF2, so their agreement shows little, and RPBE has no dispersion, so it binds large fragments too weakly. A star marks what is adsorbed. Each fragment is alone in its cell on a clean face, where a film that grows is crowded and rough. Energies are electronic, with no zero-point energy unless they say so. The slab is Ir96, with its lowest 64 atoms held, in a cell of 1.03 nm² by 27.5 Å, with a dipole correction. Its k-mesh is 2×2 shifted for structures and 3×3 shifted for energies, which are extrapolated from a Gaussian smearing of 0.2 eV. Each energy had a search for lower electronic states. rev-vdW-DF2's also tested for a magnet, and the other methods have spin only where it found one. Wavenumbers are with the slab held still, so by the reduced mass the stretch of a bond to one of its atoms is too low, by up to about half where that atom is much the lighter. Reactants and products are each at their lowest found, and apart, from runs that aren't among those timed here. Atoms count as bonded within 1.22 times the sum of their covalent radii plus 0.1 Å, and hollows of different stacking aren't told apart.", "search": "The learned potential PET-MAD began 18 scans and 40 guesses with the bonds half made, and refined the lowest, which it also tried at 24 other places. Another learned potential climbed from 32 copies of the lowest tops. DFT tried 2 of the lowest paths, and a lower one may exist. Moves between sites and conformers are taken to be faster than the step. One calculator jumped between all these structures, which is the likely cause of any warning on its trajectory's energy.", "known_errors": ["Against 15 barriers of small molecules on Ru, Rh, Ir and NiAl, derived from measurements (three are those of functionals that match molecular beams, one of them RPBE), the mean absolute error was 0.41 eV (46% of the mean size) in rev-vdW-DF2, 0.50 (55%) in r²SCAN+rVV10, 0.35 (39%) in optB88-vdW and 0.16 (18%) in RPBE. On average rev-vdW-DF2 put the 7 from the gas 0.56 eV (77%) too low, the 5 splittings on the surface 0.29 eV (31%) too low and the 3 recombinations 0.28 eV (22%) too high. In rev-vdW-DF2, 29 differences between them of over 0.2 eV (0.87 on average) were 58% off, and 86% had the right sign. So rev-vdW-DF2 missed our pass mark (0.2 eV and 25%, with differences under 50% off and 85% right in sign). RPBE met it. Trends between faces are barely tested. No measured case had a halogen, a precursor or a large ligand, or was on Mo or a silicide.", "A random 162 steps were searched again on PET-MAD alone, about three times as hard and from another seed. In rev-vdW-DF2 its top was over 0.1 eV lower (about 14% of a typical barrier) in 24, and that much higher in 11. Only 10 of the lower ones were converged saddles that lead to the products, and those were at most 0.5 eV lower.", "As a test of the program alone, VASP made r²SCAN+rVV10 single points on the same structures for 1099 steps of smaller fragments without spin. Its barriers differed from our DFT code's by a mean 0.004 eV (0.6% of their mean size), and by at most 0.03."], "outcome": "The top is a saddle that was converged on DFT's forces, with a negative curvature along its mode. DFT relaxations from its two sides gave the structures before and after it. Those could stop at 0.05 eV/Å, so either may be a shelf and no true minimum.", "top_above_the_reactants_eV": {"rev-vdW-DF2": 1.2, "r²SCAN+rVV10": 1.32, "optB88-vdW": 1.18, "RPBE": 1.21, "range": "0.14 eV, 11% of their mean size (0.14 eV without RPBE)"}, "reaction_energy_eV": {"rev-vdW-DF2": 0.07, "r²SCAN+rVV10": 0.09, "optB88-vdW": 0.0, "RPBE": -0.05, "range": "0.14 eV, of values near zero (0.09 eV without RPBE)", "signs": "differ, but only by RPBE's"}, "rates": {"about": "By transition-state theory, at kT/h over the highest in free energy of the top and the two sides, with no tunnelling, diffusion or count of equivalent paths. Where two fragments meet, a constant is per site, and is to be multiplied by both coverages. The adsorbate's atoms vibrate harmonically on a rigid slab, with imaginary modes and those under 50 cm⁻¹ raised to that, which understates the entropy of what is loosely bound.", "°C": [200, 300, 400], "forward": {"rev-vdW-DF2_zero_point_change_to_the_top_eV": -0.14, "rev-vdW-DF2_prefactor_over_the_top_at_300_°C_per_s": "1.2e+13", "log10_rate_constant_per_s": {"rev-vdW-DF2": [1.7, 3.8, 5.2], "r²SCAN+rVV10": [0.5, 2.8, 4.3], "optB88-vdW": [2.0, 4.0, 5.4], "RPBE": [1.6, 3.7, 5.1], "range": [1.5, 1.2, 1.1], "range_without_RPBE": [1.5, 1.2, 1.1]}}, "backward": {"rev-vdW-DF2_zero_point_change_to_the_top_eV": -0.14, "rev-vdW-DF2_prefactor_over_the_top_at_300_°C_per_s": "2.6e+12", "log10_rate_constant_per_s": {"rev-vdW-DF2": [1.8, 3.7, 5.0], "r²SCAN+rVV10": [0.8, 2.8, 4.3], "optB88-vdW": [1.3, 3.2, 4.6], "RPBE": [0.4, 2.5, 4.0], "range": [1.4, 1.2, 1.0], "range_without_RPBE": [1.0, 0.9, 0.7]}}}, "in_rev-vdW-DF2": {"apart": {"CCH2CHCCCH2CHC*": "C to 3 Ir (×2); C to 1 Ir (×2); C to 2 Ir (×2)", "O*": "O to 3 Ir", "CCHCH2CCCHCHC*": "C to 3 Ir (×2); C to 1 Ir (×2); C to 2 Ir", "OH*": "O to 2 Ir"}, "along_the_path": {"before": {"eV_against_the_top_on_the_structures_mesh": -0.93, "parting_C11–H12_Å": 1.11, "forming_H12–O15_Å": 2.79, "bonded": "C to 3 Ir (×2); C to 1 Ir (×2); C to 2 Ir; O to 3 Ir"}, "top": {"eV_against_the_top_on_the_structures_mesh": 0.0, "parting_C11–H12_Å": 1.4, "forming_H12–O15_Å": 1.28, "bonded": "C to 3 Ir (×2); C to 1 Ir (×2); C to 2 Ir; O to 3 Ir"}, "after": {"eV_against_the_top_on_the_structures_mesh": -0.65, "parting_C11–H12_Å": 2.24, "forming_H12–O15_Å": 0.98, "bonded": "C to 3 Ir (×2); C to 1 Ir (×2); C to 2 Ir; O to 2 Ir"}}, "at_the_top": {"bonds_to_the_slab_Å": {"C1–Ir(s)": [1.94, 2.03, 2.11], "C2–Ir(s)": [2.24], "C7–Ir(s)": [2.07, 2.22], "C8–Ir(s)": [2.02], "C14–Ir(s)": [2.01, 2.02, 2.06], "O15–Ir(s)": [2.13, 2.13, 2.26]}, "own_bonds_Å": {"C1–C2": 1.42, "C2–C4": 1.5, "C4–C7": 1.51, "C7–C8": 1.41, "C8–C9": 1.39, "C9–C11": 1.43, "C11–H12": 1.4, "C11–C14": 1.47}, "bader_charge_e": -1.41, "bader_charges_e": {"C1": -0.38, "C2": -0.05, "C4": 0.07, "C7": -0.19, "C8": -0.14, "C9": 0.0, "C11": -0.1, "C14": -0.35, "O15": -0.86}, "work_function_eV": {"clean": 5.75, "with_it": 4.5}, "d_band_centre_of_the_bonded_atoms_when_clean_eV": -2.13, "largest_move_of_a_slab_atom_Å": 0.21, "wavenumbers_cm-1": "1508i 159 196 233 270 284 316 329 364 394 410 429 449 454 501 519 538 586 664 684 752 784 838 877 906 940 985 1034 1087 1122 1133 1153 1166 1238 1282 1296 1320 1349 1398 1490 2883 2958 3032 3057 3064", "structure_Å": "C1 0.00 0.00 1.30; C2 -1.01 -0.39 2.22; H3 -0.91 -1.32 2.79; C4 -1.74 0.79 2.81; H5 -2.77 0.53 3.09; H6 -1.21 1.12 3.73; C7 -1.73 1.88 1.77; C8 -1.56 3.26 1.99; C9 -1.36 4.07 3.09; H10 -1.33 3.70 4.12; C11 -1.12 5.45 2.76; H12 0.23 5.45 2.39; H13 -1.19 6.24 3.52; C14 -1.50 5.74 1.37; O15 1.16 5.57 1.52; Ir(s) 1.31 -0.72 0.06; Ir(s) -0.15 1.71 0.21; Ir(s) -1.55 -0.73 0.07; Ir(s) -2.90 1.70 0.07; Ir(s) -1.55 4.08 0.14; Ir(s) -2.89 6.45 0.11; Ir(s) -0.13 6.48 0.09; Ir(s) 1.27 4.03 0.05; Ir(s) 2.61 6.42 0.00"}}, "run_times": ["a search for a fragment's poses with the learned potential PET-MAD (110 atoms): 613 s on 16 vCPUs (AMD EPYC).", "a search for a step's saddles with the learned potential PET-MAD (111 atoms): 1,292 s on 16 vCPUs (AMD EPYC).", "rev-vdW-DF2 search for a saddle and its ends in our DFT code, with the learned potential PET-MAD choosing the steps (111 atoms): 1,045 s on 16 vCPUs (AMD EPYC).", "rev-vdW-DF2 relaxation of a slab in our DFT code (96 atoms): 58 s on 16 vCPUs (AMD EPYC).", "rev-vdW-DF2 single point on a slab in our DFT code, with a search for lower electronic states, 3 runs (96 to 111 atoms): 30 to 845 s each on 16 vCPUs (AMD EPYC).", "r²SCAN+rVV10 single point on a slab in our DFT code, with a search for lower electronic states, 2 runs (96 to 111 atoms): 206 to 377 s each on 16 vCPUs (AMD EPYC).", "optB88-vdW single point on a slab in our DFT code, with a search for lower electronic states, 2 runs (96 to 111 atoms): 52 to 81 s each on 16 vCPUs (AMD EPYC).", "RPBE single point on a slab in our DFT code, with a search for lower electronic states, 2 runs (96 to 111 atoms): 39 to 75 s each on 16 vCPUs (AMD EPYC).", "searches for saddles and their ends with a learned potential, and not DFT (111 atoms): 13 s on one shared H100.", "rev-vdW-DF2 force constants of an adsorbate by finite differences in our DFT code, 3 runs (111 atoms): 680 to 1,107 s each on 16 vCPUs (AMD EPYC)."]}